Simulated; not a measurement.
{"formula": "GeS", "space_group": "P2_1/m", "property": "phonon spectrum", "method": {"name": "harmonic phonons by finite displacements in r²SCAN+rVV10", "program": "The DFT code for the forces and phonopy 4.13 for the dynamical matrices, with our own scripts for the force constants, their interpolation and the sums", "known_error": "In our tests of r²SCAN on insulators without moments, the highest optical frequency at Γ, without any longitudinal shift, was typically 1.3% from the measured one (91 crystals) and the entropy at 298 K 1.2% (62), with nine in ten within about 6 and 4%, but one soft polar mode was 30% too low. Those tests had phonopy's usual interpolation, and not this one, which hasn't been tested against measurement. It's least sure for the softest sound waves, which it can make too stiff or too soft, and so for the displacements, above all in layers, chains or molecules."}, "notes": ["The force constants are from frozen waves at 10 distinct wavevectors, on a superlattice that is at least 11 Å across.", "The LO–TO splitting is from Born charges and ε∞ found by perturbation theory with r²SCAN.", "The sums over the modes are given whether or not the crystal survives to each temperature, and leave out anharmonicity and thermal expansion.", "An instability between the calculated wavevectors could be missed, as could a weak one to a uniform strain.", "The Debye temperature is that of a Debye spectrum with the same mean frequency, and can lie far from the usual one, which rests on the sound waves.", "Wavevectors q are in the reciprocal axes of the conventional cell."], "caution": "Some of these results are doubtful; see the notes after them.", "structure": {"cell": {"a": 4.495, "b": 3.636, "c": 5.639, "beta": 110.66}, "sites": [["Ge", "2e", 0.2421, 0.25, 0.389], ["S", "2e", 0.1326, 0.25, 0.7771]], "relaxed_in": "r²SCAN+rVV10", "starting_structure": "a calculated one from the Alexandria database"}, "values": {"has_imaginary_modes": false, "highest_frequency_cm-1": 327, "optical_frequencies_at_gamma_cm-1": [84, 116, 167, 189, 229, 240, 270, 287, 319], "frequencies_at_zone_boundary_cm-1": {"q = (0, 0, 1/2)": [35, 39, 66, 93, 117, 175, 198, 225, 266, 266, 314, 315], "q = (1/2, 0, 1/2)": [37, 83, 85, 98, 100, 167, 204, 216, 250, 301, 307, 326], "q = (1/2, 0, 0)": [48, 62, 81, 97, 100, 151, 204, 210, 253, 254, 312, 327], "q = (0, 1/2, 0)": [79, 79, 127, 127, 156, 156, 204, 204, 274, 274, 291, 291], "q = (0, 1/2, 1/2)": [82, 82, 127, 127, 162, 162, 219, 219, 267, 267, 303, 303], "q = (1/2, 1/2, 0)": [87, 87, 99, 99, 168, 168, 223, 223, 241, 241, 292, 292], "q = (1/2, 1/2, 1/2)": [91, 91, 106, 106, 172, 172, 227, 227, 250, 250, 302, 302]}, "dispersion_cm-1": {"(ζ, 0, 0)": {"ζ = 0": [0, 0, 0, 84, 116, 167, 189, 229, 264, 270, 309, 319], "ζ = 1/8*": [21, 30, 39, 83, 114, 165, 180, 235, 263, 269, 311, 317], "ζ = 1/4*": [37, 56, 71, 76, 107, 160, 173, 237, 258, 266, 314, 318], "ζ = 3/8*": [47, 66, 74, 93, 101, 154, 183, 228, 252, 260, 312, 324], "ζ = 1/2": [48, 62, 81, 97, 100, 151, 204, 210, 253, 254, 312, 327]}, "(0, ζ, 0)": {"ζ = 0": [0, 0, 0, 84, 116, 167, 229, 240, 270, 281, 287, 319], "ζ = 1/8*": [26, 35, 58, 84, 123, 167, 226, 249, 258, 283, 284, 313], "ζ = 1/4*": [52, 67, 82, 107, 136, 165, 223, 232, 258, 281, 285, 301], "ζ = 3/8*": [70, 81, 99, 135, 148, 161, 206, 215, 265, 282, 285, 294], "ζ = 1/2": [79, 79, 127, 127, 156, 156, 204, 204, 274, 274, 291, 291]}, "(0, 0, ζ)": {"ζ = 0": [0, 0, 0, 84, 116, 167, 189, 229, 252, 270, 310, 319], "ζ = 1/8*": [16, 17, 24, 86, 116, 168, 190, 228, 253, 270, 310, 319], "ζ = 1/4*": [28, 31, 45, 90, 117, 171, 193, 227, 257, 270, 311, 318], "ζ = 3/8*": [34, 38, 60, 92, 117, 174, 197, 225, 262, 269, 312, 317], "ζ = 1/2": [35, 39, 66, 93, 117, 175, 198, 225, 266, 266, 314, 315]}}, "density_of_states": {"bin_width_cm-1": 20, "percent_of_modes": [0, 1, 4, 9, 12, 6, 4, 5, 8, 2, 5, 10, 8, 7, 9, 9, 0]}, "mean_frequency_cm-1": 183, "mean_frequency_by_element_cm-1": {"Ge": 139, "S": 227}, "debye_temperature_of_the_mean_frequency_K": 351, "widest_gap_cm-1": 0, "zero_point_energy_meV_per_atom": 34.1, "vibrational_free_energy_meV_per_atom": {"50 K": 33, "100 K": 30, "200 K": 11, "298 K": -18, "600 K": -148, "1000 K": -381}, "vibrational_entropy_J_per_K_mol_atoms": {"50 K": 3.7, "100 K": 11.0, "200 K": 23.7, "298 K": 32.6, "600 K": 49.3, "1000 K": 61.9}, "isochoric_heat_capacity_J_per_K_mol_atoms": {"50 K": 6.9, "100 K": 14.6, "200 K": 21.2, "298 K": 23.1, "600 K": 24.5, "1000 K": 24.8}, "isochoric_specific_heat_at_298_K_J_per_g_K": 0.441, "mean_on_site_force_constant_N_per_m": {"Ge": 107, "S": 108}, "rms_displacement_along_one_axis_at_298_K_Å": {"Ge": 0.111, "S": 0.107}, "rms_displacement_along_one_axis_at_0_K_Å": {"Ge": 0.047, "S": 0.054}, "rms_displacement_by_axis_at_298_K_Å": {"Ge": {"a": 0.099, "b": 0.098, "c": 0.126}, "S": {"a": 0.117, "b": 0.099, "c": 0.106}}}, "measured": ["Measured on GeS (Pnma): heat capacity 47.4 J/(mol K) (298 K).", "Measured on GeS (Pnma): heat capacity 11.42 cal/(mol K) (298 K).", "Measured on GeS (Pnma): heat capacity 11.42 cal/(mol K), or 23.89 J/(K·mol of atoms) (298 K).", "Measured on GeS (orthorhombic, Pnma): standard entropy 71 J/(mol K).", "Measured on GeS (Pnma): standard entropy 71 J/(mol K) (298.15 K)."], "ground_state": {"method": "r²SCAN+rVV10", "program": "dft", "energy_above_hull_meV_per_atom": 50, "magnetic_order": "none"}, "notes_on_the_results": {"notes": ["For the interpolation, each force constant, apart from the dipoles' part, which is summed by Ewald's method, is shared among its pair's periodic images, with weights that fall as the seventh power of their distance, and the shares are then adjusted to meet Born and Huang's conditions of rotational invariance and zero stress. That leaves the modes at the superlattice's own wavevectors as they were calculated.", "The optical frequencies at Γ are without the shift of the longitudinal modes, which takes none above the highest.", "The zone's boundary is listed only where a wave doubles the cell. The softest mode there has 73% of its kinetic energy on Ge and 27% on S, and moves the atoms mostly along b.", "The spectrum has no gap wider than 6 cm⁻¹.", "The displacements are rough, since they rest on long waves that slide layers, chains or molecules past one another.", "The dispersion's lines are in the reciprocal axes of the conventional cell, and run from Γ up to the wave that doubles the primitive cell. A point with * is interpolated, which is least sure for the lowest branches, and can make a real mode imaginary, or an imaginary one real. At ζ = 0 the longitudinal modes have their shift for that direction.", "The remaining notes are on the crystal's structure and ground state.", "Another structure of this formula, a measured one (COD 2107064) in space group Pnma, whose strongest bonds, judged by their lengths, form layers, lies 30 meV per atom below the crystal.", "In r²SCAN+rVV10, a gap as narrow as this crystal's is often half the real one, or less."]}, "run_times": {"this_property": ["r²SCAN+rVV10 single point, 9 runs (4 atoms, 576 k-points): 15 to 26 s each on 4 vCPUs (AMD EPYC), summing to 3.6 min.", "r²SCAN+rVV10 single point, 38 runs: from 9 s (8 atoms, 288 k-points) to 31 s (16 atoms, 144 k-points) on 16 vCPUs (AMD EPYC), summing to 10 min.", "r²SCAN DFPT permittivity and Born charges with their ground state (4 atoms, 420 k-points, further k-points of its own for the field's response): 26 s on 16 vCPUs (AMD EPYC).", "phonopy, phonon spectrum and thermal properties from given force constants (4 atoms): 2 s on 4 vCPUs (AMD EPYC).", "phonopy, phonon spectrum and thermal properties from given force constants (4 atoms): 7 s on 1 vCPU (Intel Xeon).", "phonopy, phonon density of states from given force constants (4 atoms): 3 s on 1 vCPU (Intel Xeon).", "phonopy, phonon dispersion from given force constants (4 atoms): 1 s on 1 vCPU (Intel Xeon).", "Together these used 3.1 vCPU-hours."]}}